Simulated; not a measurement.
{"material": "amorphous SiO₂/largely crystalline HfO₂ with an oxide layer of 75% Cs and 25% Mg", "family": "dipole layers between amorphous silica and largely crystalline hafnia", "design": {"dopant": "Cs", "codopant": "Mg", "share": 25}, "added_cations_1e14_per_cm2": {"Cs": 5.44, "Mg": 1.81}, "method": "Learned potentials made this structure. NEP89 quenched the two films, and PET-MAD relaxed them, and then, with every mass set to 25 u, melted the middle of the stack at 5000 K, held it at 3200 K for 4.5 ps, cooled it to 1400 K in 9 ps and then to 100 K, and relaxed it. r²SCAN at 500 eV (PAW, Γ point, dipole correction) then relaxed it for up to 12 steps, towards 0.12 eV/Å. Atoms tagged 0 stayed where the potentials put them, and those tagged 2 moved as one body. The undoped stacks' and crystalline oxides' values were calculated beforehand in the DFT code, with the same PAW files. A threshold shift is the vacuum step of a blank, which is the same stack with a layer of HfO₂, less this stack's.", "check_against_measurements": "This method missed its check: for six elements, differences between mean shifts were 0.32 V off, where 0.25 was allowed and predicting no change gives 0.44. That supports a large change's direction, and not its size. The other quantities are unchecked. No measured shift was compared for Cs.", "limits": "There is no silicon channel, gate metal or fixed charge, and the layer was put at the interface by hand. The potentials have no explicit long-range electrostatics. PET-MAD's energies favour large dipoles more than r²SCAN's do, so it probably exaggerates differences between layers. The slab's free faces can set its gap. The melt's height is fixed by an assumed volume for each oxide, which the added thickness mostly repeats.", "note": "This is one small glass. Its step scatters from glass to glass by 0.6 to 1.2 V, depending on the layer, so only the mean of many is a prediction. A state's shares are as the DFT code divides it among the atoms, and another division would give other shares.", "zero_of_the_shifts": "The blank only adds HfO₂ to HfO₂, which should shift nothing, yet its vacuum step lies 0.26 ± 0.05 V from that of the stack with no layer, for an unknown cause. So the zero of these shifts is unsure by about that much, and those from the blank were mostly more negative than the measured ones.", "threshold_shift_of_all_cells_V": {"mean": -1.752, "standard_error": 0.116, "cells": 122, "mean_from_the_stack_with_no_layer": -1.481}, "r2SCAN": {"vacuum_step_hafnia_less_silica_eV": -0.372, "slab_gap_eV": 4.386, "highest_filled_state_shares": {"O": 0.93, "Si": 0.0, "Hf": 0.04, "Mg": 0.0, "Cs": 0.02}, "lowest_empty_state_shares": {"O": 0.66, "Si": 0.15, "Hf": 0.04, "Mg": 0.01, "Cs": 0.14}, "threshold_shift_V": -1.404, "largest_force_left_eV_per_angstrom": 0.088, "dopants": {"Cs": {"effective_coordination_number": 5.99, "oxygen_bond_angstrom": 3.117, "share_of_its_oxygens_on_Si": 0.75, "share_of_its_oxygens_on_Hf": 0.47}, "Mg": {"effective_coordination_number": 3.98, "oxygen_bond_angstrom": 1.974, "share_of_its_oxygens_on_Si": 0.43, "share_of_its_oxygens_on_Hf": 0.71}}, "Si_O_Si_bridges": 42, "oxygens_on_one_Si": 12, "O_O_bonds": 0}, "structure_from_the_learned_potentials": {"cell_angstrom": [10.5, 10.5, 30.0], "elements": "O O Si O Si Si Si O O O O Si O O O O O O O Si O Si O Si O Si Si O O Si O Si O O O O O Si O O Si O Si Si O O Si O O O O Si Si O O O Si O Si O O O O O O O O Si O Si Si O O O O O Hf O O Hf Hf Hf O O Hf O O O O O Hf O O Hf Hf Hf Hf O O O O O Hf O Hf O O O Hf O O O O O O O Hf Hf Hf Hf Hf O Hf Hf O O O O O O Hf O O Hf O O O Hf O O Hf O O O O Mg Cs Cs Mg Cs O O Cs O Cs Cs O", "tags": "1010111001001001011010101001001001000011101110100000010011100111011000101121211111112112222112121211112112212112222211111121211111112111122111111111111111111", "positions_angstrom": [[3.561, 1.292, 9.9], [4.858, 1.587, 7.53], [5.06, 6.971, 9.437], [4.294, 5.002, 6.608], [10.114, 1.425, 10.624], [2.682, 0.78, 11.157], [9.39, 2.251, 17.276], [9.667, 4.363, 6.013], [8.791, 8.791, 8.156], [9.266, 1.226, 11.995], [9.619, 6.216, 7.676], [8.195, 3.984, 6.634], [4.518, 6.241, 10.707], [8.882, 0.385, 5.062], [7.023, 5.058, 6.278], [9.981, 2.992, 10.153], [2.601, 3.229, 5.797], [2.911, 1.787, 12.405], [7.469, 2.595, 10.651], [2.325, 1.642, 5.898], [1.928, 8.476, 15.843], [7.65, 1.052, 5.907], [3.096, 9.781, 11.661], [9.894, 7.629, 8.413], [5.497, 8.772, 12.407], [5.708, 5.776, 6.865], [1.197, 8.036, 6.137], [9.712, 6.242, 12.431], [0.794, 8.129, 7.734], [0.125, 5.529, 6.582], [5.877, 8.387, 9.781], [8.999, 10.402, 8.162], [2.305, 1.253, 7.501], [3.408, 0.488, 16.829], [0.942, 1.291, 5.155], [7.701, 0.554, 7.459], [5.988, 5.991, 8.453], [3.509, 1.893, 8.408], [7.103, 10.392, 11.169], [7.753, 7.732, 11.441], [4.022, 9.206, 12.923], [0.524, 9.231, 5.284], [6.569, 8.845, 11.156], [3.0, 1.251, 13.975], [3.271, 7.952, 13.651], [8.339, 3.732, 8.23], [3.236, 7.67, 15.339], [3.242, 3.494, 8.417], [4.696, 9.592, 6.974], [5.389, 7.23, 6.204], [7.774, 2.646, 5.855], [4.857, 0.524, 6.272], [4.173, 8.086, 6.881], [8.324, 5.167, 10.44], [3.883, 7.493, 8.375], [3.593, 0.827, 5.289], [8.471, 3.657, 9.853], [1.634, 0.65, 14.527], [8.918, 6.567, 11.126], [1.544, 5.079, 7.242], [6.196, 0.616, 5.374], [6.946, 1.713, 13.178], [1.118, 0.879, 10.765], [9.917, 7.301, 9.998], [0.556, 6.672, 5.516], [9.333, 0.454, 9.61], [3.093, 6.168, 15.91], [10.387, 0.167, 5.642], [2.803, 8.039, 6.021], [2.924, 4.26, 7.012], [7.61, 1.344, 11.799], [10.269, 0.291, 7.252], [5.049, 2.828, 21.602], [8.466, 1.036, 22.191], [6.098, 4.594, 23.115], [0.723, 7.969, 20.825], [1.823, 6.34, 24.091], [1.648, 6.39, 18.354], [9.951, 6.531, 15.932], [1.437, 6.179, 20.371], [0.312, 7.68, 17.097], [5.299, 10.032, 16.561], [8.66, 2.484, 15.872], [0.794, 4.361, 20.896], [9.508, 1.091, 23.869], [0.032, 2.207, 20.109], [2.581, 6.365, 22.218], [6.097, 1.093, 23.122], [8.294, 2.841, 24.216], [3.153, 8.092, 24.053], [6.986, 6.346, 22.496], [7.138, 9.992, 15.743], [10.174, 9.507, 16.221], [1.824, 9.837, 24.095], [4.068, 8.104, 22.308], [6.987, 2.842, 22.497], [4.01, 2.492, 16.668], [8.292, 6.336, 24.212], [8.516, 8.024, 22.187], [4.792, 4.272, 16.869], [5.721, 1.578, 16.38], [4.658, 8.321, 15.753], [9.51, 4.592, 23.856], [9.1, 8.205, 18.209], [8.846, 0.931, 20.141], [3.149, 1.089, 24.042], [0.072, 2.834, 23.153], [4.869, 6.547, 18.449], [6.987, 9.843, 22.5], [8.494, 4.692, 22.07], [5.035, 6.379, 21.63], [8.292, 9.837, 24.222], [0.071, 6.339, 23.156], [0.071, 9.837, 23.164], [6.096, 8.093, 23.123], [0.784, 4.587, 24.929], [4.074, 4.598, 22.153], [4.057, 1.081, 22.182], [5.46, 7.944, 19.612], [2.002, 2.864, 20.065], [3.44, 5.37, 17.825], [1.565, 9.46, 18.268], [9.509, 8.092, 23.865], [9.418, 4.069, 20.195], [3.151, 4.593, 24.041], [2.631, 2.848, 22.176], [2.827, 1.009, 20.342], [5.846, 9.332, 18.294], [7.145, 7.053, 20.357], [3.178, 4.754, 20.18], [9.149, 8.097, 20.211], [5.087, 9.809, 21.58], [0.783, 1.092, 24.938], [1.78, 9.637, 20.187], [3.455, 8.202, 20.28], [0.425, 1.719, 17.062], [10.241, 10.03, 20.221], [1.822, 2.838, 24.089], [0.782, 8.086, 24.937], [7.639, 9.772, 20.499], [1.368, 0.048, 16.53], [8.612, 1.013, 18.104], [2.688, 3.271, 18.138], [2.623, 9.796, 22.255], [3.442, 2.583, 14.764], [8.476, 9.766, 17.155], [5.189, 4.142, 12.55], [7.414, 5.438, 17.402], [7.251, 1.42, 15.108], [0.128, 8.956, 13.233], [9.345, 3.594, 18.217], [4.136, 0.021, 13.921], [0.282, 4.198, 14.499], [7.802, 2.782, 20.542], [1.819, 5.512, 10.561], [7.439, 7.374, 14.434], [9.779, 6.088, 19.904]]}, "structure_after_r2SCAN": {"cell_angstrom": [10.5, 10.5, 30.0], "elements": "O O Si O Si Si Si O O O O Si O O O O O O O Si O Si O Si O Si Si O O Si O Si O O O O O Si O O Si O Si Si O O Si O O O O Si Si O O O Si O Si O O O O O O O O Si O Si Si O O O O O Hf O O Hf Hf Hf O O Hf O O O O O Hf O O Hf Hf Hf Hf O O O O O Hf O Hf O O O Hf O O O O O O O Hf Hf Hf Hf Hf O Hf Hf O O O O O O Hf O O Hf O O O Hf O O Hf O O O O Mg Cs Cs Mg Cs O O Cs O Cs Cs O", "tags": "1010111001001001011010101001001001000011101110100000010011100111011000101121211111112112222112121211112112212112222211111121211111112111122111111111111111111", "positions_angstrom": [[3.591, 1.278, 9.871], [4.858, 1.587, 7.53], [5.073, 6.99, 9.433], [4.294, 5.002, 6.608], [10.138, 1.452, 10.621], [2.734, 0.874, 11.173], [9.58, 2.631, 17.172], [9.667, 4.363, 6.013], [8.791, 8.791, 8.156], [9.274, 1.251, 11.975], [9.619, 6.216, 7.676], [8.195, 3.984, 6.634], [4.536, 6.265, 10.706], [8.882, 0.385, 5.062], [7.023, 5.058, 6.278], [10.006, 3.015, 10.132], [2.601, 3.229, 5.797], [3.075, 1.949, 12.329], [7.491, 2.63, 10.619], [2.325, 1.642, 5.898], [2.117, 8.757, 15.857], [7.65, 1.052, 5.907], [3.149, 9.886, 11.687], [9.894, 7.629, 8.413], [5.563, 8.839, 12.376], [5.708, 5.776, 6.865], [1.197, 8.036, 6.137], [9.747, 6.307, 12.442], [0.794, 8.129, 7.734], [0.125, 5.529, 6.582], [5.901, 8.402, 9.754], [8.999, 10.402, 8.162], [2.305, 1.253, 7.501], [3.588, 0.782, 16.714], [0.942, 1.291, 5.155], [7.701, 0.554, 7.459], [5.988, 5.991, 8.453], [3.509, 1.893, 8.408], [7.124, 10.447, 11.116], [7.789, 7.774, 11.4], [4.131, 9.361, 12.919], [0.524, 9.231, 5.284], [6.612, 8.891, 11.115], [3.215, 1.464, 13.91], [3.38, 8.133, 13.669], [8.339, 3.732, 8.23], [3.398, 7.914, 15.348], [3.242, 3.494, 8.417], [4.696, 9.592, 6.974], [5.389, 7.23, 6.204], [7.774, 2.646, 5.855], [4.857, 0.524, 6.272], [4.173, 8.086, 6.881], [8.371, 5.198, 10.442], [3.883, 7.493, 8.375], [3.593, 0.827, 5.289], [8.5, 3.687, 9.851], [1.827, 0.889, 14.435], [8.959, 6.607, 11.129], [1.544, 5.079, 7.242], [6.196, 0.616, 5.374], [6.974, 1.807, 13.146], [1.159, 0.97, 10.816], [9.964, 7.309, 9.992], [0.556, 6.672, 5.516], [9.397, 0.456, 9.596], [3.231, 6.401, 15.86], [10.387, 0.167, 5.642], [2.803, 8.039, 6.021], [2.924, 4.26, 7.012], [7.623, 1.394, 11.772], [10.269, 0.291, 7.252], [5.248, 3.292, 21.511], [8.655, 1.508, 22.105], [6.292, 5.059, 23.026], [0.909, 8.402, 20.747], [2.017, 6.805, 24.003], [1.868, 6.765, 18.282], [10.153, 6.86, 15.897], [1.648, 6.622, 20.299], [0.493, 8.006, 17.081], [5.467, 10.306, 16.514], [8.802, 2.852, 15.785], [0.994, 4.811, 20.825], [9.702, 1.557, 23.78], [0.232, 2.646, 20.049], [2.79, 6.806, 22.136], [6.291, 1.558, 23.033], [8.488, 3.306, 24.127], [3.347, 8.557, 23.964], [7.18, 6.811, 22.408], [7.303, 10.282, 15.692], [10.362, 9.828, 16.124], [2.018, 10.302, 24.006], [4.263, 8.579, 22.234], [7.181, 3.308, 22.408], [4.224, 2.781, 16.605], [8.486, 6.801, 24.123], [8.703, 8.488, 22.103], [4.978, 4.575, 16.772], [5.929, 1.866, 16.401], [4.826, 8.565, 15.737], [9.704, 5.057, 23.768], [9.276, 8.605, 18.146], [9.035, 1.372, 20.06], [3.343, 1.555, 23.954], [0.266, 3.299, 23.064], [5.059, 6.836, 18.377], [7.181, 10.309, 22.411], [8.696, 5.15, 21.977], [5.231, 6.847, 21.517], [8.486, 10.303, 24.133], [0.265, 6.804, 23.067], [0.265, 10.303, 23.076], [6.29, 8.559, 23.034], [0.978, 5.052, 24.84], [4.273, 5.058, 22.078], [4.26, 1.542, 22.105], [5.605, 8.226, 19.545], [2.193, 3.289, 20.019], [3.619, 5.641, 17.782], [1.711, 9.863, 18.213], [9.703, 8.557, 23.776], [9.628, 4.513, 20.104], [3.345, 5.059, 23.952], [2.834, 3.311, 22.093], [3.016, 1.443, 20.269], [6.002, 9.632, 18.244], [7.356, 7.463, 20.293], [3.379, 5.175, 20.081], [9.344, 8.533, 20.138], [5.269, 10.284, 21.522], [0.977, 1.557, 24.85], [1.96, 10.076, 20.123], [3.624, 8.619, 20.201], [0.61, 2.096, 16.904], [10.43, 10.472, 20.157], [2.016, 3.304, 24.001], [0.976, 8.551, 24.848], [7.833, 10.234, 20.424], [1.529, 0.382, 16.447], [8.825, 1.398, 18.015], [2.897, 3.6, 18.076], [2.812, 10.248, 22.172], [3.703, 2.798, 14.668], [8.683, 10.14, 17.073], [5.486, 4.476, 12.724], [7.567, 5.738, 17.36], [7.414, 1.702, 15.075], [0.351, 9.027, 13.247], [9.574, 3.974, 18.118], [4.319, 0.204, 13.861], [0.578, 4.519, 14.589], [7.995, 3.241, 20.446], [1.866, 5.429, 10.644], [7.648, 7.675, 14.442], [9.99, 6.522, 19.792]]}, "run_times": ["melt and quench of 2 cells with the learned potential PET-MAD, 64 runs (157 atoms): 2,923 to 5,324 s each on 4 vCPUs (AMD EPYC, Intel Xeon).", "r²SCAN relaxation, 126 runs (157 atoms): 111 to 1,093 s each on 16 vCPUs (AMD EPYC, Intel Xeon).", "HSE06 single point, 4 runs (157 atoms): 379 to 848 s each on 16 vCPUs (AMD EPYC, Intel Xeon)."]}